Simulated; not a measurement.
{"formula": "SrRu(BO3)2", "space_group": "R-3", "property": "band gap", "method": {"name": "HSE06, without phonons or spin–orbit coupling", "program": "dft", "known_error": "In our one test on a magnet of a 4d or 5d metal HSE06's gap was about 2 eV wider than the measured one, and in 44 magnetic insulators of 3d metals it missed by 0.7 eV on average."}, "notes": ["Whether the gap is direct is judged in the zone of the magnetic cell, which is twice as large as the crystal's primitive cell and folds its bands.", "The remaining notes are on the crystal's structure and ground state.", "r²SCAN can choose the wrong magnetic order, or give one to a crystal that really has none."], "caution": "Some of these results are doubtful; see the notes after them.", "structure": {"cell": {"a": 4.891, "c": 16.62}, "sites": [["Sr", "3a", 0, 0, 0], ["Ru", "3b", 0, 0, 0.5], ["B", "6c", 0, 0, 0.2324], ["O", "18f", 0.0315, 0.4133, 0.9033]], "relaxed_in": "r²SCAN", "starting_structure": "a calculated one from the Open Quantum Materials Database"}, "values": {"band_gap_eV": 2.08, "gap_type": "indirect", "least_direct_gap_eV": 2.14}, "ground_state": {"method": "r²SCAN", "program": "dft", "energy_above_hull_meV_per_atom": 71, "band_gap_eV": 0.5, "magnetic_order": "antiferromagnetic"}, "notes_on_the_results": {"notes": ["HSE06 can hold up moments and open a false gap in a compound of a 4d or 5d metal that is really a metal, as many ruthenates and molybdates are.", "The remaining notes are on the crystal's structure and ground state.", "In its magnetic order, a distortion strains the crystal by up to 2.2% and shifts atoms by up to 0.04 Å, which is averaged out in the structure that is given.", "The ground state leaves out spin–orbit coupling, which is strong on Ru, and can change or remove the moments, and with them the order and any gap."]}, "run_times": {"this_property": ["HSE06 single point with band energies (20 atoms, 40 k-points, bands at 6 k-points, spin-polarised): 52 s on 16 vCPUs (AMD EPYC)."]}}